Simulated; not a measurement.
{"formula": "Ba2BiSbO6", "space_group": "R-3", "property": "point defect", "of": {"defect": "Dy on Bi's site"}, "method": {"name": "r²SCAN supercell at one k-point, searched from several starting structures in PBEsol, corrected for its size, and set against HSE06's band edges, with the 4f electrons of Dy held in the core, as many as Dy³⁺ has", "program": "VASP 6.6.1, with our DFT code for the band edges and the permittivity, and pydefect 0.10.1 for the correction", "known_error": "This sort of defect wasn't checked systematically, but donors' levels deeper than 0.1 eV were 0.4 eV from measured ones on average, and anion vacancies' 0.6 eV; any level at which the 4f shell of Dy gains or loses an electron is missing, and so is any charge that needs one; formation energies were 0.5 eV off for Schottky and Frenkel pairs, nearly all in halides, and a like calculation of neutral oxygen vacancies was 0.8 eV off."}, "notes": ["Charges from +2 to −2 were calculated, in a supercell of 60 atoms whose images lie 10.4 Å apart. There, at one mean-value k-point, away from Γ, VASP relaxed 17 defect structures with PBEsol, and then, with r²SCAN, the best at each charge that the defect held. A relaxation stops, often at its first step in the second functional, once it is predicted to gain under 4 meV more in the first or 8 meV in the second, and that gain is counted. One that runs out of steps may have up to 50 meV left. The size correction (after Kumagai and Oba) uses a static permittivity of 29 to 35 by axis.", "The 4f electrons of Dy are held in the core, so any band edge, level or trapping that they would bring is left out.", "O₂ is taken as no richer than at 1000 K and 1 bar, and all else is at 0 K.", "The remaining notes are on the crystal's structure and ground state.", "With spin–orbit coupling a gap in r²SCAN is usually too narrow, so it needn't be nearer the real one than the gap without."], "caution": "Some of these results are doubtful; see the notes after them.", "structure": {"cell": {"a": 6.08, "c": 14.73}, "sites": [["Ba", "6c", 0, 0, 0.251], ["Bi", "3a", 0, 0, 0], ["Sb", "3b", 0, 0, 0.5], ["O", "18f", 0.027, 0.4679, 0.2448]], "relaxed_in": "r²SCAN", "starting_structure": "a measured one from the Crystallography Open Database"}, "values": {"host_band_gap_eV": 2.87, "stable_charges": [0], "transition_levels": [], "formation_energy_with_fermi_level_at_valence_band_top_eV": {"0": 0.21, "-1": 3.56, "-2": 5.95}, "formation_energy_with_fermi_level_in_mid_gap_eV": 0.21, "growth_for_these_energies": {"favours_the_defect": "most", "chemical_potentials_from_elements_at_0_K_eV": {"Dy": -9.33, "Bi": -2.05}, "in_equilibrium_with": ["solid Ba₂DySbO₆ from the Materials Project"]}}, "ground_state": {"method": "r²SCAN", "program": "our DFT code", "energy_above_hull_meV_per_atom": 0, "magnetic_order": "none"}, "notes_on_the_results": {"notes": ["Aligned by the mean electrostatic potential, HSE06's valence-band top lies 0.41 eV below r²SCAN's, and its conduction-band bottom 0.14 eV above r²SCAN's, whose gap is 2.31 eV with the supercell's settings. These values leave out spin–orbit coupling, which narrows the ground state's gap by 0.27 eV. Unless it is said below, a deep level stays put while those edges move, so its depth changes by that edge's shift.", "The defect is neutral at every Fermi level, with no level in the gap. No negative state was found to be stable in the gap (though the crossing (0/−2) lies only 0.01 eV inside the conduction band).", "At a charge of 0, it has 6 O at 2.26 Å, where Bi had 6 O at 2.32 Å.", "With the Fermi level at the valence-band top, the formation energy is 1.83 eV at a charge of +2. By these runs that charge is never stable, and in a larger cell the defect may not keep it.", "At a charge of −1, where it isn't stable, the last carriers may be the band's own, which only so small a cell holds near the defect. An electron that might trap itself beside it wasn't sought. Only the nearest neighbours are listed, so longer bonds may be left out. In such a compound of Bi, HSE06's gap may be too wide as well as too narrow, and the levels' depths err with it. The edges' error also passes into the formation energies of charged states, and of those with a shallow or localised carrier.", "The remaining notes are on the crystal's structure and ground state.", "Without spin–orbit coupling, a wide gap in r²SCAN of an oxide of Bi is typically within about 10% of the measured edge of absorption."]}, "run_times": {"this_property": ["Our DFT code, r²SCAN single point (10 atoms, 4×4×4 k-mesh): 6 s on 4 vCPUs (AMD EPYC).", "Our DFT code, HSE06 single point with band energies (10 atoms, 4×4×4 k-mesh, bands at 2 k-points): 34 s on 16 vCPUs (AMD EPYC).", "Our DFT code, r²SCAN single point with band energies (10 atoms, 5×5×5 k-mesh, bands at 4 k-points): 9 s on 4 vCPUs (AMD EPYC).", "Our DFT code, r²SCAN DFPT Γ-point phonons, permittivity and Born charges with their ground state (10 atoms, 4×4×4 k-mesh, further k-points of its own for the field's response): 26 s on 16 vCPUs (AMD EPYC).", "pydefect, finite-size charge corrections, 18 runs: 1 to 2 s each on 4 vCPUs, summing to 34 s.", "Its runs, timed or not, include those on the perfect crystal, and any on an element, but not those behind its hull of competing phases."]}}